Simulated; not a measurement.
{"series": "Al(dmap)(CH3)* → Al(dmap)* + CH3* (dmap is 1-dimethylamino-2-propoxide, C5H12NO), on the clean faces of conductors", "what_changes": "the face", "about": "These values are gathered from the members' own records, and the series may have further members that aren't given here. A pair of members is compared in the methods that have both. The methods disagree on it if two put it in opposite orders, each by more than any stated margin, and it's otherwise too close to tell if one is within that margin. Signs are counted likewise. A percentage is null where the mean size is within the margin. Agreement between methods doesn't show that they're right.", "quantities": [{"quantity": "the reaction's energy, in eV", "methods_and_checks": ["Plane-wave PAW DFT. rev-vdW-DF2 made the structures and vibrations, from starts that learned potentials proposed, and r²SCAN+rVV10, optB88-vdW and RPBE are single points on those structures. optB88-vdW is close kin to rev-vdW-DF2, so their agreement shows little, and RPBE has no dispersion, so it binds large fragments too weakly. A star marks what is adsorbed. Each fragment is alone in its cell on a clean face, where a film that grows is crowded and rough. Energies are electronic, with no zero-point energy unless they say so. Against 9 binding energies of H, O and small molecules on Ru, Rh and Ir, derived from measurements, the mean absolute error was 0.33 eV (29% of the mean size) in rev-vdW-DF2, 0.49 (43%) in r²SCAN+rVV10, 0.33 (29%) in optB88-vdW and 0.29 (25%) in RPBE. In rev-vdW-DF2, all of them were too strong. RPBE's error is mostly that of NH₃ and two alkanes, which it binds too weakly or not at all. In rev-vdW-DF2, 7 differences between them of over 0.2 eV (0.61 on average) were 25% off, and 100% had the right sign. So rev-vdW-DF2 missed our pass mark (0.2 eV and 25%, with differences under 50% off and 85% right in sign). Trends between faces are barely tested. No measured case had a halogen, a precursor or a large ligand, or was on Mo or a compound. In all 26 whole reactions that were checked against tabulated enthalpies (of metal halides, carbonyls and RuO₄), all four methods put the way from the gaseous precursor to the film too far uphill, by a mean 1.6 to 1.9 eV a molecule (47% to 57% of the mean size). Their spread doesn't show this error, and how it's shared among the steps is unknown."], "members": [{"member": "Cu(111)", "rev-vdW-DF2": 0.45, "r²SCAN+rVV10": 0.36, "optB88-vdW": 0.58, "RPBE": 0.3}, {"member": "Ni(111)", "rev-vdW-DF2": -0.26, "r²SCAN+rVV10": -0.16, "optB88-vdW": -0.1, "RPBE": -0.35}, {"member": "NiAl(100)", "r²SCAN+rVV10": -0.49, "optB88-vdW": -0.36, "RPBE": -0.46}, {"member": "NiAl(110)", "rev-vdW-DF2": 0.81, "r²SCAN+rVV10": 0.68, "optB88-vdW": 0.97, "RPBE": 0.63}, {"member": "Ni₂Al₃(10-11)", "rev-vdW-DF2": -0.04, "r²SCAN+rVV10": -0.02, "optB88-vdW": -0.01, "RPBE": -0.12}, {"member": "η₂-CuAl(001)", "rev-vdW-DF2": -0.08, "r²SCAN+rVV10": -0.1, "optB88-vdW": -0.04, "RPBE": -0.14}, {"member": "θ-CuAl₂(001)", "rev-vdW-DF2": 0.27, "r²SCAN+rVV10": 0.3, "optB88-vdW": 0.32, "RPBE": 0.21}, {"member": "θ-CuAl₂(101)", "rev-vdW-DF2": 0.19, "r²SCAN+rVV10": 0.13, "optB88-vdW": 0.29, "RPBE": 0.19}]}, {"quantity": "the barrier, as the rise from the reactants to the highest of them, the top and the products, in eV", "methods_and_checks": ["Plane-wave PAW DFT. rev-vdW-DF2 made the structures and vibrations, from starts that learned potentials proposed, and r²SCAN+rVV10, optB88-vdW and RPBE are single points on those structures. optB88-vdW is close kin to rev-vdW-DF2, so their agreement shows little, and RPBE has no dispersion, so it binds large fragments too weakly. A star marks what is adsorbed. Each fragment is alone in its cell on a clean face, where a film that grows is crowded and rough. Energies are electronic, with no zero-point energy unless they say so. Against 15 barriers of small molecules on Ru, Rh, Ir and NiAl, derived from measurements (three are those of functionals that match molecular beams, one of them RPBE), the mean absolute error was 0.41 eV (46% of the mean size) in rev-vdW-DF2, 0.50 (55%) in r²SCAN+rVV10, 0.35 (39%) in optB88-vdW and 0.16 (18%) in RPBE. On average rev-vdW-DF2 put the 7 from the gas 0.56 eV (77%) too low, the 5 splittings on the surface 0.29 eV (31%) too low and the 3 recombinations 0.28 eV (22%) too high. In rev-vdW-DF2, 29 differences between them of over 0.2 eV (0.87 on average) were 58% off, and 86% had the right sign. So rev-vdW-DF2 missed our pass mark (0.2 eV and 25%, with differences under 50% off and 85% right in sign). RPBE met it. Trends between faces are barely tested. No measured case had a halogen, a precursor or a large ligand, or was on Mo or a silicide. In all 26 whole reactions that were checked against tabulated enthalpies (of metal halides, carbonyls and RuO₄), all four methods put the way from the gaseous precursor to the film too far uphill, by a mean 1.6 to 1.9 eV a molecule (47% to 57% of the mean size). Their spread doesn't show this error, and how it's shared among the steps is unknown."], "members": [{"member": "Cu(111)", "rev-vdW-DF2": 0.72, "r²SCAN+rVV10": 0.75, "optB88-vdW": 0.79, "RPBE": 0.62}, {"member": "Ni(111)", "rev-vdW-DF2": 0.35, "r²SCAN+rVV10": 0.45, "optB88-vdW": 0.44, "RPBE": 0.35}, {"member": "NiAl(100)", "note": "In DFT a rough band between a minimum of the reactants and one of the products showed no saddle above both, so the top is the highest minimum on it.", "r²SCAN+rVV10": 0.07, "optB88-vdW": 0.27, "RPBE": 0.36}, {"member": "NiAl(110)", "rev-vdW-DF2": 1.16, "r²SCAN+rVV10": 1.21, "optB88-vdW": 1.18, "RPBE": 0.93}, {"member": "Ni₂Al₃(10-11)", "rev-vdW-DF2": 0.72, "r²SCAN+rVV10": 0.67, "optB88-vdW": 0.8, "RPBE": 0.88}, {"member": "η₂-CuAl(001)", "rev-vdW-DF2": 0.84, "r²SCAN+rVV10": 0.86, "optB88-vdW": 0.91, "RPBE": 0.81}, {"member": "θ-CuAl₂(001)", "rev-vdW-DF2": 0.51, "r²SCAN+rVV10": 0.48, "optB88-vdW": 0.58, "RPBE": 0.69}, {"member": "θ-CuAl₂(101)", "rev-vdW-DF2": 0.95, "r²SCAN+rVV10": 1.08, "optB88-vdW": 1.02, "RPBE": 1.13}]}]}